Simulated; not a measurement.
{"formula": "Y3Co4Ni2", "space_group": "P-6m2", "property": "orbital make-up of the electronic states", "method": {"name": "r²SCAN, with Löwdin's projections of the states", "program": "our DFT code", "known_error": "In our tests on 61 crystals, our DFT code and VASP agreed within 0.05 eV on a centre and 1 point on a share nine times in ten, but another choice of orbitals often changes a share by 10 to 60% of itself, and typically moves a centre by 0.1 eV, or by 0.3 for an early metal's d and 0.7 for a metal's p."}, "notes": ["Our DFT code projects the states on free atoms' orbitals, made orthogonal by Löwdin's method, and our own script averages over energy, so counts and shares are approximate.", "A shell's centre is the mean energy of the middle 80% of its filled states, over all its element's atoms, and its marks are the means around their 10% and 90% points. Its count includes its share of the bonds, so a formally empty shell has one too.", "Energies are from the Fermi level, and states are counted down to −12 eV, or −17 for Y 4d. A shell may have gaps between its marks, so its centre is a mean and needn't be a level. Weight in a distant band can pull a mark far out, and the centre too.", "Densities of states are of both spins, and are converged to about 5%, except beside narrow peaks and in dips. Those at the Fermi level are averaged over about 0.1 eV, so beside a steep edge they take in its tail.", "The rest of the states lies in shells that aren't named, such as most elements' outer s, or in no orbital, as between the atoms. Most metals' empty p shells aren't projected on, so their neighbours' counts and shares take in part of that weight.", "The d shell of Y is wide enough to take in part of the neighbours' states, so its weight in the filled states and at the Fermi level can be too high.", "The remaining notes are on the crystal's structure and ground state.", "r²SCAN puts the magnetic metals Cr, Fe and Co too low in energy beside many of their compounds, so one that has been made can seem unstable, most of all where that element is among its competing phases.", "r²SCAN can give a metal moments that are too large, or that the real one lacks, and can choose the wrong order."], "values": {"filled_shells": {"Y 4d": {"electrons_per_atom": 2.2, "centre_eV": -2.45, "lower_mark_eV": -4.4, "upper_mark_eV": -0.8}, "Co 3d": {"electrons_per_atom": 7.8, "centre_eV": -2.45, "lower_mark_eV": -3.9, "upper_mark_eV": -1.0}, "Ni 3d": {"electrons_per_atom": 8.8, "centre_eV": -2.39, "lower_mark_eV": -3.7, "upper_mark_eV": -1.0}}, "states_at_the_fermi_level_per_eV_per_atom": 0.67, "mean_states_per_eV_per_atom_in_ranges_from_the_fermi_level": {"−1.5 to 0 eV": 0.96, "−0.3 to 0 eV": 0.47, "0 to 0.3 eV": 0.77, "0 to 1.5 eV": 0.95}, "shares_at_the_fermi_level_percent": {"Co 3d": 52, "Ni 3d": 18, "Y 4d": 18, "the rest": 12}, "states_at_the_fermi_level_per_eV_per_atom_of_its_element": {"Y 4d": 0.37, "Co 3d": 0.79, "Ni 3d": 0.55}}, "structure": {"cell": {"a": 3.911, "c": 23.748}, "sites": [["Y", "2g", 0, 0, 0.0834], ["Y", "2g", 0, 0, 0.2514], ["Y", "2g", 0, 0, 0.4188], ["Co", "1c", "1/3", "2/3", 0], ["Co", "1e", "2/3", "1/3", 0], ["Co", "2h", "1/3", "2/3", 0.1672], ["Co", "2h", "1/3", "2/3", 0.3344], ["Co", "2i", "2/3", "1/3", 0.335], ["Ni", "1d", "1/3", "2/3", 0.5], ["Ni", "1f", "2/3", "1/3", 0.5], ["Ni", "2i", "2/3", "1/3", 0.1672]], "relaxed_in": "r²SCAN", "starting_structure": "a calculated one from the Alexandria database"}, "ground_state": {"method": "r²SCAN", "program": "our DFT code", "energy_above_hull_meV_per_atom": 75, "magnetic_order": "ferrimagnetic"}, "notes_on_the_results": {"notes": ["Within 1.5 eV of the Fermi level the density of states, per eV and atom and averaged over about 0.1 eV, is highest (1.94) at the lower end of that range. Within 1.5 eV of the Fermi level it is lowest (0.35) at −0.25 eV."]}, "run_times": {"this_property": ["Our DFT code, r²SCAN single point with density of states (18 atoms, 363 k-points, 1,083-point k-mesh for the density of states, spin-polarised): 4.1 min on 16 vCPUs (Intel Xeon)."]}}